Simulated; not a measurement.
{"property": "core-level binding energies and their shifts (XPS)", "surface": "Si₀.₅Ge₀.₅(100)-(2×1), with one H on each dimer atom", "species": "Hacac (acetylacetone (enol)), after a reaction on the surface. It has become C5H9O2 (with H from the slab, bonded to the surface's Si). Within the adsorbate 1 O–H bond opened and 1 O–H bond formed. Within the slab 1 Si–H bond opened.", "structure_from": "r²SCAN+rVV10 in our DFT code relaxed it, after a search with a learned potential. That search was for the whole adsorbate and met this product on the way, so other products may lie lower, and the barrier to it wasn't calculated. In that functional it lies at -1.17 eV from the clean slab and the free adsorbate.", "series": ["Core levels of the products of the adsorption of the β-diketones on Si₀.₅Ge₀.₅(100)-(2×1), with one H on each dimer atom, changing the end groups", "Core levels of the products of the adsorption of Hacac on H-ended (100) faces, changing the semiconductor", "Core levels of the products of the adsorption of Hacac on Si₀.₅Ge₀.₅(100), changing how the surface is ended"], "slab": "The slab was cut from the bulk crystal, with 7 atomic layers and an H-capped back. The lowest 2 layers and their H are held. Here its cell has 28 Si, 28 Ge, 32 H, 5 C and 2 O in all, on 1.22 nm², which makes 0.82 of the added species per nm². The alloy is one random arrangement, with each layer half Ge and every dimer Si–Ge, whereas Ge gathers at a real face.", "definition": "A binding energy is the energy that takes one electron out of that atom's core shell, with the other electrons relaxed and the nuclei held, as in the main line of an X-ray photoelectron spectrum (XPS). It counts from the clean face's vacuum level, with the substrate's own lines held where they are on the clean face, as spectra are aligned in practice. A measured spectrum counts from the sample's Fermi level, and so lies several eV lower, so it's the distances between the lines here, the substrate's included, that compare with one. A shift is this line less the other, so that a positive one is a higher binding energy. Its initial-state part is the change in the depth of the shell's Kohn–Sham level without a hole, and its final-state part is the rest, which is negative where the hole is better screened. Satellites, multiplets and vibrations are left out.", "method": "Plane-wave PAW DFT in VASP 6.6.1, in r²SCAN, HSE06 and PBEsol, all on that one structure, with a cutoff of 450 eV, real-space projectors, Gaussian smearing of 0.05 eV, a shifted 2×2 mesh, and the Coulomb kernel cut off across the vacuum. The PAW files are Si_GW, Ge_d, H, C and O. Each energy is the difference of two self-consistent total energies, with and without the hole (ΔSCF). The hole is spherical and has no spin, and the rest of the core is frozen. The runs have no spin. The electron leaves the slab. Our own classical correction turns the thin slab, with a hole in every cell, into a thick solid with one hole. It treats the hole as a charge in a layered dielectric (after Komsa and Pasquarello, Phys. Rev. Lett. 110, 095505, 2013), whose permittivity is the slab's own answer to a field in r²SCAN. With a hole the bands' fillings are held, with few or no empty bands, so VASP's warnings of too few bands and of their order are expected. The energy is minimised until a step gains under 3 meV, or for at most 16 steps (twice, if those still gain over 30), in PBEsol from the ground state's orbitals, and then in each other functional from the last one's. That aims at the state which grows out of the ground state, though where the hole pulls an empty level down, electrons can drift into it. Ge's 3d shell is in the valence, so a hole in its 3p shell stands in for one in 3d. HSE06 took one point of that mesh, plus r²SCAN's change from there to the whole mesh. Charges are Bader's, from critic2, and count the hole's own. They're only a rough guide to a shift, since a hole makes its atom's basin swell, and the border between two atoms of one element moves easily. So a species' gain of Bader electrons overstates what the hole draws from the slab, most of all where its atom is bonded to the surface. A bond here is a distance within about 0.4 Å of the sum of two covalent radii.", "scale": "The calculation gives only differences, so each functional is made to match one measured line of each element, which no shift depends on: O 1s at 539.9 eV in H2O gas (as given by Ozaki et al., 2016); C 1s at 290.84 eV in CH4 gas (as given by Wang and Chong, 2025); Si 2p3/2 at 107.1 eV in SiH4 gas (our estimate from the 107.3 eV that Ozaki et al., 2016 give for Si 2p, which we take for the doublet's centre); Ge 3d5/2 at 36.85 eV in GeH4 gas (our estimate from the unresolved doublet's 36.9 eV in Perry and Jolly, 1973, on a later calibration).", "known_errors": "Our lab check was on bare and ended faces of Si, Ge, diamond and SiC, small organic molecules on Si and Ge, and bare III–V faces. r²SCAN missed 31 measured shifts between two lines of one element in one sample by 0.12 eV on average, or 25% of their mean size (HSE06 by 0.12 eV and PBEsol by 0.14 eV), and by 0.6 at most, and had the right sign in 24 of the 25 of 0.2 eV or more. It missed 6 distances between lines of unlike elements by 0.17 eV on average, or 0.06% (HSE06 by 0.16 eV and PBEsol by 0.24 eV), and by 0.3 at most. In a change of those from one species or surface to another it missed by 0.23 eV, or 25% of the changes' mean size. That met our own marks. On the molecules by which we chose the PAW files, r²SCAN's shifts differed on average from those of all-electron PySCF, whose whole core relaxes, by 0.03 eV for O (2%; 8 molecules; 0.05 eV in the final-state part alone), 0.05 eV for C (1%; 10 molecules; 0.03 eV in the final-state part alone), 0.18 eV for Si (7%; 6 molecules; 0.11 eV in the final-state part alone) and 0.04 eV for Ge (1%; 5 molecules; 0.10 eV in the final-state part alone). In tests on a few insulators and semiconductors, a line moved by 0.03 eV on average and 0.16 at most with the holes twice as far apart, at the same coverage (21 holes, in PBEsol); by 0.03 eV on average and 0.10 at most with a thicker slab (9 holes, in PBEsol); by 0.01 eV on average and 0.08 at most with a finer k-mesh (15 holes, in PBEsol); by 0.03 eV on average and 0.13 at most with a cutoff of 600 eV and exact projectors (9 holes, in r²SCAN). Between our thin slabs of one compound, the distance of the substrate's own lines from each other varies by up to about 0.4 eV (0.7 in SrTiO₃). No shift of a surface species from a free molecule was checked against measurements, and such a one also has the error of the face's vacuum level. The lines are for this coverage, and include the field of the species in the other cells. In three PBEsol tests outside metals, a quarter of the coverage moved a line by 0.14 to 0.37 eV, or 14 to 27% of the species' change to the vacuum level. A line also depends on its structure: bonds 0.02 Å shorter moved one molecule's Hf 4f by 0.22 eV.", "substrate": {"about": "Its own lines are of a hole on one atom near the clean slab's middle, which is only 4 Å under its outermost atoms, moved by their initial-state shifts to the mean of that element's atoms there.", "binding_energy_eV": {"Si 2p3/2": {"r²SCAN": 103.95, "HSE06": 104.0, "PBEsol": 104.08}, "Ge 3d5/2": {"r²SCAN": 33.63, "HSE06": 33.68, "PBEsol": 33.69}}, "standard_deviation_of_those_atoms'_levels_in_r²SCAN_eV": {"Si": 0.18, "Ge": 0.12}, "electronic_permittivity_in_the_slab's_middle_in_r²SCAN": 12.4, "change_of_the_vacuum_level_from_the_clean_face's_in_r²SCAN_eV": 0.06}, "lines": [{"line": "O 1s", "atom": "O1", "which_is": "O in C5H9O2, bonded to C, and to Si of the surface", "atoms_like_it_with_itself": 1, "bond_lengths_ang": {"C": [1.46], "surface Si": [1.66]}, "hydrogen_bonds": ["accepted from O, 1.83 Å from the H"], "height_over_the_clean_face's_outermost_heavy_atom_ang": 1.5, "binding_energy_eV": {"r²SCAN": 536.32, "HSE06": 536.27, "PBEsol": 536.41}, "shifts": [{"from": "free Hacac's O bonded to C", "eV": {"HSE06": -0.92, "PBEsol": -0.92}, "initial-state_part_in_r²SCAN_eV": 0.92, "final-state_part_in_r²SCAN_eV": -1.81}], "in_r²SCAN": {"bader_charge_without_and_with_the_hole_e": [-1.38, -0.82], "species'_gain_of_bader_electrons_with_the_hole": 0.2, "correction_for_the_hole's_images_already_included_eV": 2.66}}, {"line": "C 1s", "atom": "C2", "which_is": "C in C5H9O2, bonded to H, O and 2 C", "atoms_like_it_with_itself": 1, "bond_lengths_ang": {"H": [1.1], "O": [1.46], "C": [1.5, 1.52]}, "height_over_the_clean_face's_outermost_heavy_atom_ang": 1.8, "binding_energy_eV": {"r²SCAN": 290.95, "HSE06": 291.01, "PBEsol": 290.92}, "shifts": [{"from": "free Hacac's C bonded to O and 2 C (the one at 292.87 eV in r²SCAN, 1.25, 1.43 and 1.50 Å from its heavy neighbours)", "eV": {"r²SCAN": -1.91, "HSE06": -2.07, "PBEsol": -1.92}, "initial-state_part_in_r²SCAN_eV": -0.28, "final-state_part_in_r²SCAN_eV": -1.63}], "in_r²SCAN": {"bader_charge_without_and_with_the_hole_e": [0.47, -0.62], "species'_gain_of_bader_electrons_with_the_hole": 0.17, "correction_for_the_hole's_images_already_included_eV": 2.76}}, {"line": "O 1s", "atom": "O3", "which_is": "O in C5H9O2, bonded to H and C", "atoms_like_it_with_itself": 1, "bond_lengths_ang": {"H": [0.97], "C": [1.36]}, "hydrogen_bonds": ["donated to O, 1.83 Å from the H"], "height_over_the_clean_face's_outermost_heavy_atom_ang": 3.4, "binding_energy_eV": {"r²SCAN": 537.38, "HSE06": 537.32, "PBEsol": 537.35}, "shifts": [{"from": "free Hacac's O bonded to H and C", "eV": {"r²SCAN": -1.31, "HSE06": -1.34, "PBEsol": -1.37}, "initial-state_part_in_r²SCAN_eV": -0.21, "final-state_part_in_r²SCAN_eV": -1.1}], "in_r²SCAN": {"bader_charge_without_and_with_the_hole_e": [-1.24, -0.74], "species'_gain_of_bader_electrons_with_the_hole": 0.12, "correction_for_the_hole's_images_already_included_eV": 3.0}}, {"line": "C 1s", "atom": "C4", "which_is": "C in C5H9O2, bonded to 2 C and O", "atoms_like_it_with_itself": 1, "bond_lengths_ang": {"C": [1.34, 1.49], "O": [1.36]}, "height_over_the_clean_face's_outermost_heavy_atom_ang": 3.1, "binding_energy_eV": {"r²SCAN": 290.66, "HSE06": 290.72, "PBEsol": 290.66}, "shifts": [{"from": "free Hacac's C bonded to O and 2 C (the one at 292.87 eV in r²SCAN, 1.31, 1.38 and 1.49 Å from its heavy neighbours)", "eV": {"r²SCAN": -2.21, "HSE06": -2.29, "PBEsol": -2.2}, "initial-state_part_in_r²SCAN_eV": -0.8, "final-state_part_in_r²SCAN_eV": -1.41}], "in_r²SCAN": {"bader_charge_without_and_with_the_hole_e": [0.59, -0.6], "species'_gain_of_bader_electrons_with_the_hole": 0.12, "correction_for_the_hole's_images_already_included_eV": 2.95}}, {"line": "C 1s", "atom": "C5", "which_is": "C in C5H9O2, bonded to H and 2 C", "atoms_like_it_with_itself": 1, "bond_lengths_ang": {"H": [1.08], "C": [1.34, 1.5]}, "height_over_the_clean_face's_outermost_heavy_atom_ang": 2.3, "binding_energy_eV": {"r²SCAN": 288.34, "HSE06": 288.37, "PBEsol": 288.41}, "shifts": [{"from": "free Hacac's C bonded to H and 2 C", "eV": {"r²SCAN": -1.8, "HSE06": -1.79, "PBEsol": -1.83}, "initial-state_part_in_r²SCAN_eV": -0.23, "final-state_part_in_r²SCAN_eV": -1.57}], "in_r²SCAN": {"bader_charge_without_and_with_the_hole_e": [-0.15, -1.25], "species'_gain_of_bader_electrons_with_the_hole": 0.12, "correction_for_the_hole's_images_already_included_eV": 2.92}}, {"line": "C 1s", "atom": "C6", "which_is": "C in C5H9O2, bonded to 3 H and C", "atoms_like_it_with_itself": 2, "bond_lengths_ang": {"H": [1.09, 1.09, 1.09], "C": [1.52]}, "height_over_the_clean_face's_outermost_heavy_atom_ang": 2.7, "binding_energy_eV": {"r²SCAN": 289.23, "HSE06": 289.23, "PBEsol": 289.22}, "shifts": [{"from": "free Hacac's C bonded to 3 H and C (the one at 290.88 eV in r²SCAN, 1.50 Å from its heavy neighbour)", "eV": {"r²SCAN": -1.64, "HSE06": -1.71, "PBEsol": -1.66}, "initial-state_part_in_r²SCAN_eV": -0.15, "final-state_part_in_r²SCAN_eV": -1.49}], "in_r²SCAN": {"bader_charge_without_and_with_the_hole_e": [0.03, -1.09], "species'_gain_of_bader_electrons_with_the_hole": 0.12, "correction_for_the_hole's_images_already_included_eV": 2.95}}, {"line": "Si 2p3/2", "atom": "Si7", "which_is": "surface Si bonded to Si and 2 Ge, and to O of the species", "atoms_like_it_with_itself": 1, "bond_lengths_ang": {"Si": [2.37], "Ge": [2.4, 2.44], "species O": [1.66]}, "height_over_the_clean_face's_outermost_heavy_atom_ang": 0.0, "binding_energy_eV": {"r²SCAN": 104.79, "HSE06": 104.85, "PBEsol": 104.83}, "shifts": [{"from": "the substrate's own line", "eV": {"r²SCAN": 0.84, "HSE06": 0.85, "PBEsol": 0.75}, "initial-state_part_in_r²SCAN_eV": 0.51, "final-state_part_in_r²SCAN_eV": 0.33}], "in_r²SCAN": {"bader_charge_without_and_with_the_hole_e": [1.06, 0.2], "correction_for_the_hole's_images_already_included_eV": 2.39}}], "agreement_of_the_functionals": {"shifts_whose_sign_they_agree_on": 7, "shifts_whose_sign_they_disagree_on": 0, "their_mean_span": "0.08 eV, or 5% of the shifts' mean size"}, "clean_face's_top_atoms'_binding_energies_in_r²SCAN_eV": ["Si bonded to H and 3 Ge, 0.0 Å deep: 104.17", "Si bonded to H, Si and 2 Ge, 0.1 Å deep: 104.14", "Si bonded to H, 2 Si and Ge, 0.1 Å deep: 104.13", "Si bonded to Si and 3 Ge, 1.3 Å deep: 103.95"], "structure": {"about": "In Å, with z along the outward normal. The atoms with lines are numbered, and the rest of the species and the slab's nearest atoms follow.", "cell_ang": [[11.067, 0.0, 0.0], [0.0, 11.067, 0.0], [0.0, 0.0, 24.0]], "atoms": ["O1 0.00 0.00 0.00", "C2 -1.06 0.98 0.25", "O3 -1.20 -1.51 1.87", "C4 -2.30 -0.79 1.55", "C5 -2.29 0.31 0.77", "C6 -0.49 2.02 1.19", "Si7 0.33 -0.44 -1.57", "H -1.30 1.47 -0.71", "C -3.53 -1.35 2.19", "H -3.43 -1.30 3.27", "H -3.65 -2.40 1.92", "H -4.42 -0.79 1.89", "H -3.23 0.81 0.59", "H 0.38 2.51 0.75", "H -1.25 2.77 1.41", "H -0.20 1.55 2.13", "H -0.46 -1.15 1.34", "H -2.95 -3.00 -0.12", "Si 1.22 1.35 -2.84", "Ge -1.54 -1.41 -2.72", "H -3.15 3.12 -0.11", "H 2.63 2.67 -0.14", "Ge 2.03 -2.19 -1.52", "H 5.09 0.17 -0.15", "Ge -3.52 3.41 -1.58", "H 2.43 -2.52 -0.08", "H -0.42 5.61 -0.19", "Ge 3.04 2.29 -1.57", "Si 2.51 0.05 -4.33", "Si -1.68 4.29 -2.85"]}, "run_times": ["the ground state of a slab in VASP, in PBEsol and then r²SCAN, with its answer to a field (95 atoms): 629 s on 16 vCPUs (Intel Xeon).", "the ground state of a slab in VASP, in PBEsol and then r²SCAN and then HSE06 (95 atoms): 1,358 s on 16 vCPUs (AMD EPYC).", "a core hole of a slab in VASP, in PBEsol and then r²SCAN, 7 runs (95 atoms): 327 to 982 s each on 16 vCPUs (AMD EPYC, Intel Xeon).", "a core hole of a slab in VASP, in PBEsol and then r²SCAN and then HSE06, 7 runs (95 atoms): 603 to 1,484 s each on 16 vCPUs (AMD EPYC, Intel Xeon)."]}